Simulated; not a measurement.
{"formula": "PrCu3Ru4O12", "space_group": "Im-3", "property": "relaxed structure and formation energy", "method": {"name": "r²SCAN", "program": "our DFT code", "known_error": "On compounds of trivalent lanthanides with 4f in the core in our tests, it missed measured volumes by 1.5% and five formation enthalpies by 0.1 eV per atom on average. Its competing phases and elements may have used any of our builds. Put on one zero, their energies agreed within 0.13 meV per atom in nine of ten, but about one magnetic run in fifty ended in another state."}, "notes": ["A learned potential took the relaxation's first steps, and DFT finished it. No distortion of lower symmetry was looked for, except any that an order of spins or orbitals brings, so the crystal may be unstable against one.", "The hull is built from a list of measured and predicted phases of these elements, in the same method. Most of those were relaxed by a learned potential and then loosely by DFT, which in a few left the potential's cell as it was.", "The states at the Fermi level are averaged over about 0.1 eV.", "Our list of phases has no other structure of this formula, so none was compared.", "Pr is calculated as trivalent, with its 4f electrons held in the core, so their moment and levels are left out. Its PAW file is pslibrary's, regenerated with an added f projector that was set by agreement with VASP.", "Without a U, r²SCAN can turn an insulating oxide or halide with moments into a metal.", "The calculation leaves out spin–orbit coupling, which is strong on Ru, and can change or remove the moments, and with them the order and any gap.", "r²SCAN can give a metal moments that are too large, or that the real one lacks, and can choose the wrong order."], "structure": {"cell": {"a": 7.463}, "sites": [["Pr", "2a", 0, 0, 0], ["Cu", "6b", 0, 0.5, 0.5], ["Ru", "8c", 0.25, 0.25, 0.25], ["O", "24g", 0, 0.1717, 0.3071]], "relaxed_in": "r²SCAN", "before_relaxation": {"source": "a calculated one from the Materials Project", "space_group": "Im-3", "cell": {"a": 7.552}, "sites": [["Pr", "2a", 0, 0, 0], ["Cu", "6b", 0, 0.5, 0.5], ["Ru", "8c", 0.25, 0.25, 0.25], ["O", "24g", 0, 0.1713, 0.305]]}}, "values": {"formation_energy_eV_per_atom": -1.358, "energy_above_hull_meV_per_atom": 11, "band_gap_eV": 0.0, "states_at_fermi_level_per_eV_per_atom": 0.37, "unenhanced_sommerfeld_coefficient_mJ_per_K2_per_mol_of_atoms": 0.87, "density_g_per_cm3": 7.41, "volume_Å3_per_atom": 10.39, "magnetic_order_without_4f_moments": "ferrimagnetic", "kind_of_order_is_decided_in_this_method": true, "net_moment_without_4f_moments_μB_per_formula_unit": 4.0, "dimensions_of_bonding": 3, "is_polar": false, "nearest_neighbours_Å": {"Cu–O": 1.93, "Ru–O": 2.0, "Pr–O": 2.63}, "neighbours": {"Pr": "12 O at 2.63 Å [PrO₁₂ icosahedron]", "Cu": "4 O at 1.93 Å [CuO₄ square, angles 83 to 97°]", "Ru": "6 O at 2.00 Å [RuO₆ octahedron]", "O": "1 Cu at 1.93 Å, 2 Ru at 2.00 Å and 1 Pr at 2.63 Å"}, "shortest_distances_of_other_pairs_Å": {"Pr–Ru": 3.23, "Cu–Ru": 3.23, "Pr–Cu": 3.73, "Cu–Cu": 3.73, "Ru–Ru": 3.73}, "lowest_mixture_of_other_formulas": [{"formula": "RuO2", "space_group": "P4_2/mnm", "share_of_atoms": 0.54, "formation_energy_eV_per_atom": -1.193, "structure_is_from": "the Materials Project"}, {"formula": "CuO", "space_group": "C2/c", "share_of_atoms": 0.24, "formation_energy_eV_per_atom": -0.771, "structure_is_from": "the Materials Project"}, {"formula": "Pr5Ru2O12", "space_group": "C2/m", "share_of_atoms": 0.19, "formation_energy_eV_per_atom": -2.84, "structure_is_from": "the Materials Project"}, {"formula": "Cu", "share_of_atoms": 0.03}], "energy_above_that_mixture_meV_per_atom": 11}, "notes_on_the_results": {"notes": ["Through its 12 O, Pr shares faces with 8 Ru, and edges with 6 Cu. Through its 4 O, Cu shares edges with 2 Pr, and corners with 8 Ru. Through its 6 O, Ru shares faces with 2 Pr, and corners with 6 Cu and 6 Ru (Ru–O–Ru 138°).", "The formation energy is relative to double hcp Pr, fcc Cu, hcp Ru and O₂ molecules.", "The relaxed crystal is itself among the listed phases, one from the Materials Project, and the Materials Project or the COD lists a sample in its space group.", "Holding 4f in the core leaves false steps in formation energy from one lanthanide to the next. In our tests against measurement, and relative to La₂O₃, the sesquioxides in plain r²SCAN are bound too weakly by 0.4 eV for each Pr, 0.25 for Nd and 0.1 for Sm, and too strongly by up to 0.1 for Tb to Er and 0.2 for Tm. Gd's and Lu's, with 4f in the valence, are 0.15 and 0.2 too weak on that scale. The steps are smaller in alloys. The energy above the hull mostly cancels these steps. r²SCAN binds monovalent Cu in oxides too weakly against divalent Cu and the metal, by about 0.1 eV for each Cu atom in our test against measurement. So it makes Cu₂O unstable against CuO and Cu, though the real one is stable. A frozen 4f shell overstates the lanthanides' contraction."]}, "run_times": {"relaxation_and_ground_state": ["The learned potential PET-OMat, first guess at the structure, which DFT may not use (20 atoms): 10 s on 4 vCPUs (Intel Xeon).", "Our DFT code, r²SCAN single point (20 atoms, 4×4×4 k-mesh, spin-polarised): 23 s on 4 vCPUs (AMD EPYC).", "Our DFT code, r²SCAN single point (40 atoms, 108 k-points, spin-polarised, light settings): 1.9 min on 16 vCPUs (AMD EPYC).", "Our DFT code, r²SCAN relaxation, 2 runs (spin-polarised, 6 steps): 14 s (20 atoms, 6×6×6 k-mesh) and 2.4 min (40 atoms, 96 k-points) on 16 vCPUs (AMD EPYC).", "Our DFT code, r²SCAN single point, 4 runs (20 atoms, light settings): from 8 s (5×5×5 k-mesh) to 16 s (6×6×6 k-mesh, spin-polarised) on 4 vCPUs (AMD EPYC), summing to 48 s.", "Our DFT code, r²SCAN single point, 13 runs (spin-polarised): from 8 s (20 atoms, 5×5×5 k-mesh, light settings) to 2.0 min (40 atoms, 256 k-points) on 16 vCPUs (AMD EPYC), summing to 8.0 min.", "Our DFT code, r²SCAN single point with band energies, 2 runs (20 atoms, 8×8×8 k-mesh, spin-polarised): 17 s (bands at 64 k-points) and 17 s (bands at 4 k-points) on 16 vCPUs (AMD EPYC).", "Together these used 3.6 vCPU-hours."]}}